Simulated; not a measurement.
{"formula": "ZrCuGaAl", "space_group": "Pmmm", "property": "Bader charges", "method": {"name": "r²SCAN, with Bader's analysis of the density", "program": "our DFT code", "known_error": "In our tests on over 100 crystals, our DFT code's and VASP's mean charges of an element differed by 0.01 e in the median, and by about 0.3 e at most, in perchlorates, where our DFT code's match a calculation with all the electrons."}, "notes": ["A Bader charge is not an oxidation state: in a salt it's usually smaller, and in an alloy it also counts how the atoms share the space.", "Our own script averages the atoms' charges, and gives any maximum of the density on a bond between two like atoms of a non-metal or metalloid to those atoms.", "Electrons between the atoms, as in an electride, count as an atom's unless the density has a maximum there."], "values": {"mean_charges_e": {"Zr": 1.24, "Cu": -0.73, "Ga": -0.8, "Al": 0.3}, "mean_basin_volumes_Å3": {"Zr": 14.7, "Cu": 16.5, "Ga": 18.8, "Al": 14.3}}, "structure": {"cell": {"a": 3.968, "b": 3.968, "c": 4.082}, "sites": [["Zr", "1a", 0, 0, 0], ["Cu", "1g", 0, 0.5, 0.5], ["Ga", "1f", 0.5, 0.5, 0], ["Al", "1d", 0.5, 0, 0.5]], "relaxed_in": "r²SCAN", "starting_structure": "a calculated one from the Alexandria database"}, "ground_state": {"method": "r²SCAN", "program": "our DFT code", "energy_above_hull_meV_per_atom": 64, "magnetic_order": "none"}, "run_times": {"this_property": ["Our DFT code, r²SCAN single point with Bader charges (4 atoms, 3,168 k-points): 30 s on 4 vCPUs (AMD EPYC)."]}}